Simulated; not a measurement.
{"formula": "YInGa2Br6", "space_group": "R3", "property": "electric field gradients and quadrupole couplings", "method": {"name": "r²SCAN+rVV10", "program": "dft", "known_error": "In our tests on 74 crystals, 83 quadrupole couplings of various elements lay typically 10% from the measured ones, and within 25% four times in five, though small ones can be far off."}, "notes": ["The gradients are for atoms at rest. Vzz is the tensor's principal value of largest size. A coupling is the size of eQVzz/h, for the isotope's tabulated quadrupole moment Q (Stone, IAEA, INDC(NDS)-0833, 2021). A site's number counts its element's sites in the structure's order.", "Spin–orbit coupling is left out, which can move the gradients at and beside In. In our tests it moved some heavy elements' by next to nothing, and Bi's in Bi₂Se₃ by over half.", "The remaining notes are on the crystal's structure and ground state.", "The gap of a halide in r²SCAN+rVV10 is typically 25 to 35% too narrow, by our tests."], "caution": "Some of these results are doubtful; see the notes after them.", "values": {"sites": {"Y": {"Vzz_1e21_V_per_m2": -0.25, "asymmetry": 0.0}, "In": {"Vzz_1e21_V_per_m2": 2.06, "asymmetry": 0.0, "isotope": "115In", "quadrupole_coupling_size_MHz": 38.4, "highest_NQR_line_MHz": 6.4}, "Ga1": {"Vzz_1e21_V_per_m2": -0.029, "asymmetry": 0.0, "isotope": "69Ga", "quadrupole_coupling_size_MHz": 0.119, "highest_NQR_line_MHz": 0.059}, "Ga2": {"Vzz_1e21_V_per_m2": 0.55, "asymmetry": 0.0, "isotope": "69Ga", "quadrupole_coupling_size_MHz": 2.28, "highest_NQR_line_MHz": 1.14}, "Br1": {"Vzz_1e21_V_per_m2": -7.72, "asymmetry": 0.99, "isotope": "79Br", "quadrupole_coupling_size_MHz": 57.7, "highest_NQR_line_MHz": 33.2}, "Br2": {"Vzz_1e21_V_per_m2": -7.61, "asymmetry": 0.24, "Vzz_axis": "at 75° to its shortest bond (to Y)", "isotope": "79Br", "quadrupole_coupling_size_MHz": 56.8, "highest_NQR_line_MHz": 28.7}}}, "structure": {"cell": {"a": 7.767, "c": 19.821}, "sites": [["Y", "3a", 0, 0, 0], ["In", "3a", 0, 0, 0.4841], ["Ga", "3a", 0, 0, 0.1997], ["Ga", "3a", 0, 0, 0.6831], ["Br", "9b", 0.0487, 0.351, 0.5915], ["Br", "9b", 0.0655, 0.6939, 0.7566]], "relaxed_in": "r²SCAN+rVV10", "starting_structure": "a calculated one from the Alexandria database"}, "ground_state": {"method": "r²SCAN+rVV10", "program": "dft", "energy_above_hull_meV_per_atom": 111, "magnetic_order": "none"}, "notes_on_the_results": {"notes": ["By Löwdin's projections, Br1's p orbital along the axis of Vzz holds 1.85 electrons, and the two across it 1.76 each on average; Br2's p orbital along the axis of Vzz holds 1.84 electrons, and the two across it 1.75 each on average. These counts move charge from anions to cations, so they compare only between sites with like neighbours, and to about 0.03 electron. In our tests an imbalance of under 0.2 electron followed the gradient poorly.", "Where the asymmetry is near 1, Vzz's sign and axis say little."]}, "run_times": {"this_property": ["r²SCAN+rVV10 single point with electric field gradients (10 atoms, 5×5×5 k-mesh): 49 s on 4 vCPUs (Intel Xeon).", "r²SCAN+rVV10 single point (10 atoms, 5×5×5 k-mesh): 71 s on 4 vCPUs (Intel Xeon).", "Together these used 8.0 vCPU-minutes."]}}